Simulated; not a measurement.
{"formula": "RbCl", "space_group": "Fm-3m", "property": "the optical frequencies, with the atoms that move in each", "method": {"name": "lattice dynamics at Γ, starting from the crystal as relaxed in PBE", "program": "our DFT code", "run_in": "PBE", "as_run": ["Our DFT code calculated the vibrations at Γ by perturbation theory in PBE, for the relaxed crystal."], "in_general": "The harmonic frequencies at the zone centre of the primitive cell are calculated in the ground state's own method and magnetic order, for a metal or an insulator. They leave out the longitudinal shift, anharmonicity and the rest of the zone, so they can't show that a crystal is stable. Against 15 or more crystals' measurements, r²SCAN's and HSE06's highest frequency was typically 2 or 3% off, more if soft. Our DFT code gives the force constants, or VASP the forces on displaced atoms, from which our own scripts take them. The scripts impose the crystal's symmetry and the acoustic sum rule, and find the modes."}, "notes": ["Our DFT code calculated the vibrations at Γ by perturbation theory in PBE, for the relaxed crystal."], "structure": {"cell": {"a": 6.699}, "sites": [["Rb", "4a", 0, 0, 0], ["Cl", "4b", 0.5, 0.5, 0.5]], "relaxed_in": "PBE", "starting_structure": "a measured one from the Crystallography Open Database"}, "values": {"lowest_optical_vibration_at_Γ_in_cm⁻¹": 102, "highest_vibration_at_Γ_without_the_longitudinal_shift_in_cm⁻¹": 102}, "notes_on_the_results": {"notes": ["Optical vibrations at Γ in cm⁻¹: 102 (×3). Its kinetic energy is 71% Cl and 29% Rb. In a polar crystal these are the transverse frequencies.", "Each element's frequency in cm⁻¹, if one of its atoms moved in every primitive cell, all in step, with the other atoms held, as a root mean square over sites and directions: Rb 55 and Cl 85. The root mean square of all the frequencies at Γ, with the three acoustic ones as zero, is 72 cm⁻¹."]}, "run_times": {"this_calculation": ["Our DFT code, PBE DFPT Γ-point phonons with their ground state (2 atoms, 5×5×5 k-mesh): 2 s on 4 vCPUs (Intel Xeon)."]}}